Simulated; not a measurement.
{"formula": "SrCaGa4O8", "space_group": "Imm2", "property": "Pockels effect", "method": {"name": "r²SCAN perturbation theory for χ⁽²⁾, the Raman tensors, the Born charges and the vibrations at Γ, in a clamped cell at 0 K and at low optical frequency", "program": "The DFT code, with our own scripts for combining those by Veithen, Gonze and Ghosez's formula", "known_error": "In our tests on ten bulk crystals with gaps over 1.5 eV in r²SCAN, a main entry was typically 16% from the measured one and 0.6 to 1.3 times it, but three or four times off against films of AlN and GaN, and other entries were rougher."}, "notes": ["r is in Voigt's notation, with x, y and z along a, b and c. Symmetry gives the entries that aren't listed, and all change sign in the inverted crystal.", "Each largest value is over all polarisations of the light and directions of the field. The field's sense, which isn't given, is the one that makes r positive, and its parts' signs follow that.", "A field E changes the refractive index n by −n³rE/2.", "The remaining notes are on the crystal's structure and ground state.", "The gap in r²SCAN is typically 20 to 30% too narrow, by our tests."], "values": {"largest_r_pm_per_V": 1.43, "largest_n3r_pm_per_V": 8.26, "largest_n3r_over_the_permittivity_along_the_field_pm_per_V": 0.67, "of_the_largest_r": {"light_polarised": "at θ = 52° from z and φ = 0° from x", "field": "at θ = 70° from z and φ = 0° from x", "electrons_part_pm_per_V": 0.14, "ions_part_pm_per_V": 1.3, "clamped_permittivity_along_the_field": 13.2, "vibrations_that_give_most": [{"frequency_cm-1": 96, "part_pm_per_V": 0.66, "kinetic_energy": "74% on Sr, 13% on O and 12% on Ga"}, {"frequency_cm-1": 319, "part_pm_per_V": 0.38, "kinetic_energy": "53% on O, 30% on Ga and 14% on Ca"}]}, "of_the_largest_n3r_over_the_permittivity": {"light_polarised": "along a", "field": "along c", "refractive_index": 1.775, "r_pm_per_V": 1.23, "electrons_part_pm_per_V": 0.19, "ions_part_pm_per_V": 1.04, "clamped_permittivity_along_the_field": 10.2, "vibrations_that_give_most": [{"frequency_cm-1": 240, "part_pm_per_V": 0.68, "kinetic_energy": "58% on O and 42% on Ga"}, {"frequency_cm-1": 421, "part_pm_per_V": -0.64, "kinetic_energy": "75% on O and 25% on Ga"}]}, "r_pm_per_V": {"r51": -1.39, "r13": -1.23, "r42": -1.2, "r23": -0.86, "r33": 0.76}, "electrons_parts_pm_per_V": {"r51": -0.18, "r13": -0.19, "r42": -0.32, "r23": -0.32, "r33": 0.54}, "ions_parts_pm_per_V": {"r51": -1.21, "r13": -1.04, "r42": -0.88, "r23": -0.54, "r33": 0.22}, "refractive_indices_for_light_polarised": {"along a": 1.775, "along b": 1.828, "along c": 1.822}}, "structure": {"cell": {"a": 8.07, "b": 9.107, "c": 5.145}, "sites": [["Sr", "2a", 0, 0, 0], ["Ca", "2b", 0, 0.5, 0.4374], ["Ga", "8e", 0.2124, 0.333, 0.9683], ["O", "4c", 0.1871, 0, 0.5943], ["O", "4d", 0, 0.3252, 0.0955], ["O", "8e", 0.2104, 0.3398, 0.6103]], "relaxed_in": "r²SCAN", "starting_structure": "a calculated one, made by putting other elements into a structure from the Materials Project or the Crystallography Open Database and relaxing it with the learned potential PET-OMat"}, "ground_state": {"method": "r²SCAN", "program": "dft", "energy_above_hull_meV_per_atom": 12, "magnetic_order": "none"}, "notes_on_the_results": {"notes": ["The electrons' response keeps r²SCAN's own gap, which is about 3.7 eV on its k-mesh, though a mesh can miss the band edges. The cell is clamped, as above its acoustic resonances, so the part that a piezoelectric strain adds is left out.", "The product n³r is largest for about the same light and field as r."]}, "run_times": {"this_property": ["r²SCAN DFPT Raman tensors and χ⁽²⁾ with their ground state (14 atoms, 3×3×3 k-mesh, 5×5×5 k-mesh for the density and further k-points of its own for the field's response): 98 s on 16 vCPUs (Intel Xeon).", "r²SCAN DFPT Γ-point phonons, permittivity and Born charges with their ground state (14 atoms, 45 k-points, further k-points of its own for the field's response): 20 s on 16 vCPUs (AMD EPYC).", "Together these used 31 vCPU-minutes."]}}